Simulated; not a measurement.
{"film": "amorphous In–Ga–Zn oxide (In:Ga:Zn = 1:1:2)", "defect": "an oxygen vacancy", "method": "Plane-wave PAW DFT in VASP 6.6.1, with the potentials In_d, Ga_d_GW, Zn, O and H, at 450 eV, in a periodic amorphous cell of about 72 metal atoms, made self-consistent at the one k-point (¼, ¼, ¼). Each run begins with a rough one in PBEsol, which in a charged cell gives a BRMIX warning, as it starts from neutral atoms. Every run is a single point at a structure that r²SCAN relaxed in our DFT code, in a cell that a learned potential had quenched. A defect's structure is a minimum from a search about one site. It needn't be the lowest there, nor its charge the stable one. The cell has one defect for about 100 O, and a uniform background cancels any charge. Its O are matched to the perfect film's by the least movement, which also names any vacant site, and a distance from the defect is from the nearest of that site and its H. r²SCAN and LAK are meta-GGAs, and HSE06 is a screened hybrid. A shift is a core electron's binding energy, as XPS sees it, less its element's mean in the perfect cell. An initial-state shift has no hole, and is that of the depth of r²SCAN's 1s level, for the metals too. A shift with the hole comes from the cost in total energy of taking an electron from one atom's O 1s, In 3d, Ga 2p or Zn 2p shell and out of the cell, while the valence electrons relax, without spin, and the atoms and the other core electrons are held. That cost less the 1s level's depth is set against its mean over eight O, or two atoms of that metal, drawn at random from the perfect cell, and the difference is added to the initial-state shift. A defect's cell is aligned with the perfect one on the levels of the half of the atoms that lie furthest from the defect. The atoms described are any hydroxyl's O, the nearest metal to any H on metal and, where electrons are trapped, the nearby metal or pair of metals whose spheres gain most s electrons in r²SCAN. Beside an H, those must also match the metals that hold the electrons in our DFT code. If that leaves no O or no metal, the most changed one is added, which is that within 4 Å whose 1s level the defect moves most, up or down. In, Ga and Zn count as bonded to O within 2.65, 2.35 and 2.5 Å, and to H within 2.45, 2.2 and 2.25, and H to O within 1.3.", "film's_making": "The film is modelled by 8 cubic, periodic and stoichiometric cells of 162 atoms, with no surface and no hydrogen of their own. A learned potential cooled each from a melt, at 30 K/ps from 1,900 to 700 K, at no pressure. Most compositions were cooled more slowly, but those like this one then tend to crystallise. r²SCAN relaxed the cells to zero pressure, though a cube keeps a shear stress of about 1 GPa, and aged them: it put a vacancy (neutral, and +2) or a proton at each O, or a hydride beside each metal atom, relaxed, undid that and relaxed again, and kept any form that was over 0.04 eV lower with no O–O or metal–metal bond. A wider search can still find lower ones. A sputtered or ALD film isn't made so, and its structure may differ.", "known_errors": "An initial-state shift can have the wrong sign beside a defect: in our first 450 or so defects, r²SCAN's hole added 0.4 to 1.0 eV at a hydroxyl, and took 0.3 to 1.0 eV from a metal with trapped electrons, 0.2 ± 0.1 from a hydride's metal and 0.1 ± 0.2 from an O beside a vacancy. Beside a charged defect that was alone, with no free carriers, the shifts would be roughly 0.2 eV higher for each positive charge and lower for each negative one, which can be 100% of them, and that isn't added. The few drawn atoms leave the zero of the shifts with a hole unsure by about 0.04 eV, or 8% of a shift of 0.5 eV. In five defects' cells, a cutoff of 600 eV or four k-points moved r²SCAN's shifts by at most 0.01 eV, or 2% of their mean size. Between gases, such shifts were within about 5% of those of PySCF with all electrons, though each metal had only two or three gases. No larger cell was tried, and no second code has repeated a film.", "lab_check": "Against hydroxyls' measured O 1s shifts in eight crystalline hydroxides and oxyhydroxides, r²SCAN's were 14% (0.16 eV) off on average, mostly too small, which passes our bar of 25%. LAK's and HSE06's were 12% off. In amorphous InGaZnO₄, ZnGa₂O₄ and ZnAl₂O₄, seven separations of O 1s from a metal's line, less the same in that metal's own oxide, were 92% (0.23 eV) off in r²SCAN, which misses that bar, though the sources themselves scatter by 0.1 to 0.3 eV. The shifts of metal–metal bonds in GaSe and InSe had the right sign and were 33% too small, but are too few for a test. No shift at a vacancy or a hydride was checked.", "series": "XPS shifts: oxygen vacancies in amorphous In–Ga–Zn oxide (In:Ga:Zn = 1:1:2)", "cell": {"name": "cell 7, site 139", "atoms_with_no_defect": "In18 Ga18 Zn36 O90", "side_Å": 12.91, "film's_density_g/cm³": 5.67}, "charge": "+2", "metals_about_the_vacant_site_in_the_perfect_film": "GaZn3", "atoms_within_4_Å_of_the_defect_or_described_below,_by_their_numbers_in_this_cell,_xyz_in_Å": "the vacant site: 0.00 0.00 0.00; Zn 65: -1.81 0.51 -1.22; Zn 69: -0.20 1.58 1.62; O 78: -1.20 1.94 -0.06; Zn 54: 2.05 -0.01 -1.03; Ga 34: -0.79 -1.99 1.65; O 98: 0.91 -1.51 2.11; O 95: -2.29 -0.98 1.55; O 110: -0.40 -2.91 0.05; O 113: 1.63 1.69 -1.88; O 126: 1.18 2.65 0.95; O 94: 1.82 -1.65 -1.94; Zn 40: 0.45 3.06 -0.80; O 144: 3.18 0.07 0.47; O 114: -2.73 -1.14 -1.27; O 119: -0.68 0.70 3.20; Zn 64: 0.30 -2.92 -1.75; O 117: -1.42 1.18 -2.93; Zn 56: 0.42 1.28 -3.47; Ga 20: -3.31 -1.92 0.29; Ga 26: -2.94 2.66 0.20", "atoms": [{"line": "O 1s of atom 78", "is": "the most changed O within 4 Å", "neighbours_(and_how_many_O_each_metal_has)": "Ga at 1.91 Å (4 O), Zn at 1.94 Å (4 O), Zn at 1.99 Å (3 O), Zn at 2.13 Å (4 O)", "from_the_defect_Å": 2.28, "in_the_perfect_film": "Ga at 1.82 Å (4 O), Zn at 2.06 Å (4 O), Zn at 2.06 Å (4 O), Zn at 2.07 Å (4 O)", "moved_from_there_Å": 0.41, "initial-state_shift_in_r²SCAN_eV": 0.71, "of_which_the_change_from_the_perfect_film_eV": 0.89, "shift_with_the_hole_eV": {"r²SCAN": 0.72, "LAK": 0.72, "HSE06": 0.74}}, {"line": "Zn 2p of atom 54", "is": "the most changed metal within 4 Å", "neighbours": "O at 1.88, 1.89 and 1.95 Å; nearest metal Ga at 2.95 Å", "from_the_defect_Å": 2.3, "in_the_perfect_film": "O at 1.93, 1.95, 2.00 and 2.04 Å; nearest metal Ga at 3.14 Å", "moved_from_there_Å": 0.35, "initial-state_shift_in_r²SCAN_eV": 1.02, "of_which_the_change_from_the_perfect_film_eV": 1.17, "shift_with_the_hole_eV": {"r²SCAN": 0.93, "LAK": 0.93, "HSE06": 1.01}}], "other_atoms_within_4_Å": {"columns": "the atom (and its neighbours), its distance from the defect in Å, its initial-state shift in r²SCAN, and the change in that from the perfect film, in eV", "rows": ["Zn 65 (4 O) 2.24 0.60 0.75", "Zn 69 (3 O, was 4 O) 2.27 1.06 0.96", "Ga 34 (4 O) 2.70 0.42 0.58", "O 98 (InGaZn) 2.75 0.05 0.43", "O 95 (InGa2) 2.93 0.78 0.53", "O 110 (In2GaZn) 2.94 0.14 0.08", "O 113 (GaZn3) 3.01 0.93 0.38", "O 126 (GaZn2) 3.06 0.00 0.46", "O 94 (In2Zn2) 3.13 0.47 0.39", "Zn 40 (4 O) 3.20 0.35 0.21", "O 144 (GaZn2) 3.22 0.34 0.41", "O 114 (InGaZn) 3.22 0.25 0.34", "O 119 (InGaZn2) 3.35 0.80 0.32", "Zn 64 (4 O) 3.42 0.00 0.12", "O 117 (Zn3, was InZn3) 3.46 -0.28 0.00", "Zn 56 (4 O) 3.72 -0.01 -0.02", "Ga 20 (4 O) 3.83 0.16 0.18", "Ga 26 (4 O) 3.97 0.23 0.41"]}, "initial-state_shifts_in_r²SCAN_of_the_cell's_89_O": {"mean_change_from_the_perfect_film_of_the_11_within_4_Å_eV": 0.39, "greatest_eV": {"here": 0.93, "at_the_same_sites_in_the_perfect_film": 0.89}, "number_over_+0.8_eV": {"here": 2, "at_the_same_sites_in_the_perfect_film": 2}}, "rough_addition_to_the_shifts_beside_the_defect_if_it_were_alone,_with_no_background_or_free_carriers,_as_a_point_charge_in_the_film's_calculated_static_permittivity_eV": 0.45, "mean_seconds_for_one_hole_on_16_vCPUs,_with_the_last_two_starting_from_r²SCAN's_orbitals": {"the start in PBEsol": 258, "r²SCAN": 452, "LAK": 549, "HSE06": 2930}, "run_times": ["r²SCAN ground state, with core levels and field gradients, in VASP, 2 runs (161 to 162 atoms): 710 to 869 s each on 16 vCPUs (AMD EPYC).", "single points with a core hole in r²SCAN, then LAK, then HSE06, in VASP, 2 runs (161 atoms): 3,691 to 4,691 s each on 16 vCPUs (AMD EPYC, Intel Xeon).", "LAK ground state, with core levels and field gradients, in VASP (161 atoms): 701 s on 16 vCPUs (AMD EPYC).", "HSE06 ground state, with core levels and field gradients, in VASP (161 atoms): 4,168 s on 16 vCPUs (AMD EPYC)."]}